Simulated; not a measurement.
{"formula": "Cu3GaAl2Se6", "space_group": "C2", "property": "point defect", "of": {"defect": "Si on Al's site", "site": ["Al", "2a", 0, 0.5005, 0]}, "method": {"name": "HSE06 supercell at one k-point, with the atoms held where r²SCAN left them after a search in PBEsol, and corrected for its size", "program": "VASP 6.6.1, with our DFT code for the band gap and the permittivities, and pydefect 0.10.1 for the correction", "known_error": "Twenty donors' levels were 0.13 eV from measured ones on average, but the eight deeper than 0.1 eV were 0.3 off and the worst 1.2."}, "notes": ["Only the nearest neighbours are listed, so longer bonds may be left out.", "The remaining notes are on the crystal's structure and ground state.", "r²SCAN puts Cu's and Ag's filled d levels too high, so such a compound's gap is typically 0.6 to 1.1 eV too narrow, and can close."], "values": {"host_band_gap_eV": 1.91, "stable_charges": [1, -1], "transition_levels": [{"charges": "+1/-1", "above_valence_band_eV": 1.77, "below_conduction_band_eV": 0.14}]}, "structure": {"cell": {"a": 7.919, "b": 11.061, "c": 12.521, "beta": 108.43}, "sites": [["Cu", "2a", 0, 0, 0], ["Cu", "2b", 0, 0.2517, 0.5], ["Cu", "4c", 0.1665, 0.5008, 0.3336], ["Cu", "4c", 0.1666, 0.75, 0.8328], ["Ga", "4c", 0.1668, 0.2505, 0.8337], ["Al", "2a", 0, 0.5005, 0], ["Al", "2b", 0, 0.7507, 0.5], ["Al", "4c", 0.1669, 1.0006, 0.3334], ["Se", "4c", 0.0822, 0.6245, 0.1665], ["Se", "4c", 0.0814, 0.8758, 0.6656], ["Se", "4c", 0.0834, 0.3765, 0.6662], ["Se", "4c", 0.0845, 0.1244, 0.1669], ["Se", "4c", 0.25, 0.3762, 0.0013], ["Se", "4c", 0.2495, 0.626, 0.5011]], "relaxed_in": "r²SCAN", "starting_structure": "a guess, made by putting other elements into another crystal's structure, and relaxing or resizing it with learned potentials"}, "ground_state": {"method": "r²SCAN", "program": "our DFT code", "energy_above_hull_meV_per_atom": 1, "magnetic_order": "none"}, "notes_on_the_results": {"notes": ["Charges from +1 to −1 were calculated, in a supercell of 72 atoms whose images lie 11.1 Å apart. There, at one mean-value k-point, away from Γ, VASP relaxed eleven defect structures with PBEsol, and then, with r²SCAN, the best at each charge that the defect held. A relaxation stops, often at its first step in the second functional, once it is predicted to gain under 4 meV more in the first or 8 meV in the second, and that gain is counted. One that runs out of steps may have up to 50 meV left. The size correction (after Kumagai and Oba) uses a static permittivity of 9.6 to 10.1 by axis. Of three sites it is on the one that is lowest at a charge of +1, by 0.04 and 0.07 eV in PBEsol. Its other charges were started only there, and on another site its levels may differ.", "VASP then ran HSE06 on three of the defect's structures and on the perfect cell, with the atoms held. Those are the states that were stable in r²SCAN or might become so, and the hybrid hasn't tested any other charge. The valence-band top is the perfect cell's highest level, moved by r²SCAN's step from its k-point to the true top, and the gap of 1.9 eV is HSE06's by our DFT code.", "As the Fermi level rises through the gap, the defect's charge goes from +1 to −1. (+1/−1) lies 1.77 eV above the valence-band top and 0.14 eV below the conduction-band bottom. It takes more than one electron at once (negative U), and there the charge 0 lies 0.10 eV higher.", "Counting from the valence-band top, the study from r²SCAN's energies, in the same gap, has (+1/−1) at 1.74 eV.", "At a charge of +1, it has 4 Se at 2.33 Å, where Al had 4 Se at 2.41 Å. At a charge of −1, it has 3 Se at 2.45 to 2.51 Å, 2 Cu at 2.62 to 2.67 Å and 1 Ga at 2.95 Å, where Al had 4 Se at 2.41 Å (of which 1 Se is now 3.86 Å away), and lies 1.6 Å off the site."]}, "run_times": {"this_property": ["Our DFT code, r²SCAN single point (24 atoms, 24 k-points): 23 s on 4 vCPUs (AMD EPYC).", "Our DFT code, HSE06 single point with band energies (24 atoms, 45 k-points, bands at 1 k-point): 8.0 min on 32 vCPUs (AMD EPYC).", "Our DFT code, r²SCAN single point with band energies (24 atoms, 45 k-points, bands at 4 k-points): 18 s on 16 vCPUs (AMD EPYC).", "Our DFT code, r²SCAN DFPT Γ-point phonons, permittivity and Born charges with their ground state (24 atoms, 45 k-points, 192-point k-mesh for the density and further k-points of its own for the field's response): 12 min on 16 vCPUs (AMD EPYC).", "pydefect, finite-size charge corrections, 16 runs: 2 to 4 s each on 4 vCPUs, summing to 54 s.", "Its runs, timed or not, include those on the perfect crystal, and the semilocal search for the defect's structures."]}}